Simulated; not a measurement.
{"defect": "a vacancy of C", "place": "0.7 Å into the 4H-SiC from interface 2, the C face, (000-1), of 4H-SiC under SiO₂", "stack": "SiO₂ on the polar faces of 4H-SiC (model 3)", "series": ["the C vacancy in a stack of SiO₂ on the polar faces of 4H-SiC (model 3), by its depth at interface 2, the C face, (000-1), of 4H-SiC under SiO₂"], "model": "The clean cell has 280 atoms and is 11.1 × 11.1 Å in the plane. It repeats 15 Å of 4H-SiC and 12 Å of amorphous SiO₂, with no vacuum. In the plane the 4H-SiC has r²SCAN's lattice constant (a = 3.078 Å). The film is one small, fully bonded network of about 2.2 g/cm³, which stands in for the glass. Interface 1 has 11 Si–O bonds to the film, with one C adatom on a hollow between three Si (the H3 site). Interface 2 has six C–Si and three C–O bonds to the film. The cell is one of 48 networks that were annealed by switching bonds under a model of springs, with eight H atoms on chosen sorts of site. The learned potential PET-MAD relaxed the lowest, and r²SCAN chose among eight for a low energy, a clean gap, a small field in the channel and a usual density. The cell was aged until 47 anneals and pushes with PET-MAD proposed nothing that r²SCAN put 0.01 eV lower. r²SCAN then relaxed its atoms and its period. A real interface has many local structures, and this is only one.", "method": "Plane-wave PAW DFT in our DFT code, with waves that fade out about a cutoff of 510 eV and end at 561, the one k-point (¼, ¼, ¼) and 0.01 eV of Gaussian smearing. The meta-GGA r²SCAN and the screened hybrid HSE06 each relaxed all the atoms, at a fixed lattice. The learned potential PET-MAD, which knows no charge, relaxed 86 starts near this site and proposed 32 forms. Rough neutral single points, and then the relaxed states' orbitals, suggested which charges could be stable with the Fermi level between about -1.6 and 4.7 eV on HSE06's scale below. No charge past ±4 was tried, nor past ±2 in a cell that differs from the clean one only by an O atom or an added H. r²SCAN relaxed the likeliest forms, and some that were built by rule, with the charge +4, +3, +2, +1, 0, −1, −2, −3 or −4. In each charge that it held, it also relaxed any new form among the lowest two that another learned potential found from those forms and 32 or more distortions. That search had two rounds, whose starts and forms are counted together, repeats included. The second had more and other distortions, and handed up to twice as many forms to r²SCAN. In the end each charge's Gaussian was moved across the layers from the defect's centre, by its fitted dipole over that charge and by 4 Å at most. The dipole was fitted again there, and that correction is the one used unless it gave a lower energy. The forms were then ranked again. HSE06 relaxed the lowest of them and further starts, with the charge +2, +1, 0, −1 or −2. Each charge's lowest state was then solved again, in every functional, with a free spin and a search for lower electronic states. A charge counts only if it stays at the defect. Its periodic images are removed by this study's own solution of Komsa and Pasquarello's model, with a Gaussian charge and a fitted dipole between layers of calculated permittivity, lined up at the far atoms. As a check, HSE06 relaxed each state again in a cell of twice the area, without that search. A layer's band edges are calculated apart, in the same functional on a k-mesh, and lined up by the potential at its inner atoms. They are the bulk material's, and lack a thin layer's confinement, though a monolayer's are those of the lone sheet. A crystal's have r²SCAN's shift from spin–orbit coupling, which nothing else has, and a glass's lie in the tails of its bands. No energy has vibrations or temperature.", "known_errors": "Against 10 measured levels of dangling bonds at Si and SiC under SiO₂, HSE06 was 0.58 eV off on average (28% of the gap). That failed our check, as it did no better between like cases than predicting no change. On Si its +1/0 levels were on average 0.31 eV too low (28%), and its 0/−1 levels 0.13 eV too high (12%). On SiC those of a C adatom over a second-layer C, which may not be the measured centre, were 2.01 eV too high (62%). On the hollow site, which was tried afterwards, its +1/0 level was 0.43 eV too low (13%), and its 0/−1 level 0.92 eV too high (28%). Against 46 measured levels of main-group defects in bulk crystals, placed in the middle of such stacks' channels, HSE06 gave a value for 43, and was 0.13 eV off on average (7% of the gap). That missed our marks, but beat predicting no change between like cases. Against 24 measured levels of transition metals placed likewise, HSE06 was 0.18 eV off on average (13% of the gap). That passed our check. Against 9 measured levels in insulators, which are less surely assigned, HSE06 gave a value for 7, and was 0.54 eV off on average (8% of the insulator's calculated gap), mostly too low. That missed our marks, but beat predicting no change between like cases. Against 36 measured valence offsets at insulators, HSE06 was 0.73 eV off on average (36% of their size), mostly too low. That missed our marks, but beat predicting no change between like cases. HSE06's isotropic hyperfine couplings were a median of 22% from 9 measured ones. That missed our marks, but beat predicting no change between like cases. This stack's HSE06 barrier for holes from 4H-SiC into amorphous SiO₂, at its (0001) face, is 0.30 eV (11%) under the median of 4 laboratories' measurements, which span 1.1 eV. This stack's HSE06 barrier for electrons from the valence edge of 4H-SiC into amorphous SiO₂, at its (0001) face, is 1.05 eV (18%) under one laboratory's measurement. A 4×4 k-mesh moved r²SCAN's formation energies of seven defects by up to 0.03 eV (about 1%) in a stack on Si that is 12 Å wide, and a Si vacancy's by 0.18 eV (about 5%) in one of 11 Å. The search for forms had one round unless the method says two, and it can miss a lower one, above all in a glass. After one round, a harder search put some charge over 0.1 eV lower in r²SCAN in 18 of 70 random defects, by 0.55 eV on average (19% of those formation energies) and up to 1.3. After two, a third round did so in 8 of 50 others, by 0.47 eV on average (23% of those formation energies) and up to 1.0. A state with fewer than two unpaired electrons had our DFT code's light search for lower electronic states, and its standard one lowered none of 180 such states. In 139 defects, VASP's r²SCAN levels on the same structures differed by 0.02 eV on average (0.8% of the first layer's HSE06 gap).", "notes": ["In HSE06's charge +2, +1 and 0 a neighbouring O has moved into the vacant site and left its own, which makes another defect. So a level between such a charge and another joins two different defects.", "In HSE06 these atoms have left their sites in the clean stack, by up to 1.8 Å: in charge 0, O222. The energies and levels of such a charge include that rearrangement.", "At a level outside the gap of 4H-SiC, one of the two charges would in time give its carrier to those bands. It stays at the defect here, since this thin cell's gap is wider or its own atoms hold it."], "conventions": "Edges, levels and orbitals count from each functional's own valence edge of 4H-SiC, where that layer comes nearest to the defect. A formation energy has the Fermi level there, and exchanges atoms with graphite. A solid element has its r²SCAN structure, a dense k-mesh, and no spin unless it's Cr, Mn, Fe, Co or Ni. Atoms keep their numbers in the clean stack. The near atoms' places count from the defect's centre, with z across the layers. Each is at its periodic image nearest that, so a bond may cross the cell's edge. An IAO charge is an atom's charge in our DFT code's intrinsic atomic orbitals. A distortion includes any shift of whole layers against each other, which so small a cell can exaggerate.", "the_site_in_the_clean_stack_in_HSE06": {"atoms": [{"atom": "C6", "bonds_angstrom": ["Si 1.860", "Si 1.882", "Si 1.902", "Si 1.902"], "bond_angles_degrees": [104.7, 107.9, 108.5, 110.7, 112.0, 112.9], "iao_charge": -1.1}], "distances_between_its_neighbours_angstrom": [2.98, 3.06, 3.07, 3.1, 3.13, 3.13]}, "band_edges_eV": {"HSE06": {"4H-SiC": {"valence": 0.0, "conduction": 3.13}, "amorphous SiO₂": {"valence": -2.65, "conduction": 4.83}}, "HISS": {"4H-SiC": {"valence": 0.0, "conduction": 3.67}, "amorphous SiO₂": {"valence": -3.0, "conduction": 5.54}}, "TASK": {"4H-SiC": {"valence": 0.0, "conduction": 2.96}, "amorphous SiO₂": {"valence": -2.44, "conduction": 6.05}}, "r²SCAN": {"4H-SiC": {"valence": 0.0, "conduction": 2.6}, "amorphous SiO₂": {"valence": -2.22, "conduction": 4.14}}, "G₀W₀ from HSE06, in the bulk crystal, on HSE06's scale, with no like correction to the defect's levels": {"known_error": "G₀W₀'s edges aren't shown to be better than the hybrids'. It has no vertex terms or vibrations, its gap of Si is 1.41 eV, or 26% over the 1.12 measured at room temperature, and a start from r²SCAN made seven crystals' gaps 6 to 15% narrower.", "4H-SiC": {"valence": -0.68, "conduction": 3.01}}}, "lowest held charges as the Fermi level rises through the gap of 4H-SiC": {"HSE06": ["+2", "0"], "HISS": ["+2", "0"], "TASK": ["+2", "0"], "r²SCAN": ["+2", "0"]}, "charge_transition_levels": [{"charges": "+2/+1", "eV": {"HSE06": 2.78, "HISS": 3.12, "TASK": 2.76, "r²SCAN": 2.31}, "against 4H-SiC": {"in the gap": ["HSE06", "HISS", "TASK", "r²SCAN"]}, "in_HSE06": {"both_charges_can_be_the_lowest": false, "mass_weighted_distortion_angstrom_root_u": 7.7, "note": "The two charges differ in their bonds, so the distortion and any relaxation energy include that rebonding, which may have a barrier.", "from the edges of 4H-SiC, eV": {"over_valence": 2.78, "under_conduction": 0.36}, "from the edges of amorphous SiO₂, eV": {"over_valence": 5.42, "under_conduction": 2.05}, "at the fixed atoms of charge +2": {"vertical_level_eV": 3.17, "relaxation_energy_eV": 0.4}, "at the fixed atoms of charge +1": {"vertical_level_eV": 0.9, "relaxation_energy_eV": 1.88}, "eV in a cell of twice the area": 2.64}}, {"charges": "+2/0", "eV": {"HSE06": 0.97, "HISS": 1.27, "TASK": 0.61, "r²SCAN": 0.5}, "against 4H-SiC": {"in the gap": ["HSE06", "HISS", "TASK", "r²SCAN"]}, "in_HSE06": {"both_charges_can_be_the_lowest": true, "mass_weighted_distortion_angstrom_root_u": 10.4, "note": "The two charges differ in their bonds, so the distortion and any relaxation energy include that rebonding, which may have a barrier.", "from the edges of 4H-SiC, eV": {"over_valence": 0.97, "under_conduction": 2.17}, "from the edges of amorphous SiO₂, eV": {"over_valence": 3.61, "under_conduction": 3.86}, "eV in a cell of twice the area": 0.86}}, {"charges": "+1/0", "eV": {"HSE06": -0.84, "HISS": -0.58, "TASK": -1.53, "r²SCAN": -1.31}, "against 4H-SiC": {"under the valence edge": ["HSE06", "HISS", "TASK", "r²SCAN"]}, "in_HSE06": {"both_charges_can_be_the_lowest": false, "mass_weighted_distortion_angstrom_root_u": 12.1, "note": "The two charges differ in their bonds, so the distortion and any relaxation energy include that rebonding, which may have a barrier.", "from the edges of 4H-SiC, eV": {"over_valence": -0.84, "under_conduction": 3.98}, "from the edges of amorphous SiO₂, eV": {"over_valence": 1.8, "under_conduction": 5.67}, "at the fixed atoms of charge +1": {"vertical_level_eV": 2.84, "relaxation_energy_eV": 3.68}, "eV in a cell of twice the area": -0.92}}, {"charges": "0/−1", "eV": {"HSE06": 5.33, "HISS": 5.89, "TASK": 5.2, "r²SCAN": 4.95}, "against 4H-SiC": {"over the conduction edge": ["HSE06", "HISS", "TASK", "r²SCAN"]}, "in_HSE06": {"both_charges_can_be_the_lowest": false, "mass_weighted_distortion_angstrom_root_u": 18.6, "note": "The two charges differ in their bonds, so the distortion and any relaxation energy include that rebonding, which may have a barrier.", "from the edges of 4H-SiC, eV": {"over_valence": 5.33, "under_conduction": -2.2}, "from the edges of amorphous SiO₂, eV": {"over_valence": 7.98, "under_conduction": -0.5}, "at the fixed atoms of charge −1": {"vertical_level_eV": 1.92, "relaxation_energy_eV": 3.42}, "eV in a cell of twice the area": 5.47}}, {"charges": "0/−2", "eV": {"HSE06": 4.18, "HISS": 4.66, "TASK": 3.96, "r²SCAN": 3.79}, "against 4H-SiC": {"over the conduction edge": ["HSE06", "HISS", "TASK", "r²SCAN"]}, "in_HSE06": {"both_charges_can_be_the_lowest": true, "mass_weighted_distortion_angstrom_root_u": 18.8, "note": "The two charges differ in their bonds, so the distortion and any relaxation energy include that rebonding, which may have a barrier.", "from the edges of 4H-SiC, eV": {"over_valence": 4.18, "under_conduction": -1.05}, "from the edges of amorphous SiO₂, eV": {"over_valence": 6.83, "under_conduction": 0.65}, "eV in a cell of twice the area": 4.24}}, {"charges": "−1/−2", "eV": {"HSE06": 3.03, "HISS": 3.43, "TASK": 2.72, "r²SCAN": 2.63}, "against 4H-SiC": {"in the gap": ["HSE06", "HISS", "TASK"], "over the conduction edge": ["r²SCAN"]}, "in_HSE06": {"both_charges_can_be_the_lowest": false, "mass_weighted_distortion_angstrom_root_u": 2.3, "from the edges of 4H-SiC, eV": {"over_valence": 3.03, "under_conduction": 0.1}, "from the edges of amorphous SiO₂, eV": {"over_valence": 5.68, "under_conduction": 1.8}, "at the fixed atoms of charge −1": {"vertical_level_eV": 3.64, "relaxation_energy_eV": 0.61}, "at the fixed atoms of charge −2": {"vertical_level_eV": 2.43, "relaxation_energy_eV": 0.61}, "eV in a cell of twice the area": 3.0}}], "U = E(q+1) + E(q−1) − 2E(q), in eV, by q": {"+1": {"HSE06": -3.62, "HISS": -3.7, "TASK": -4.29, "r²SCAN": -3.62}, "0": {"HSE06": 6.17, "HISS": 6.48, "TASK": 6.73, "r²SCAN": 6.26}, "−1": {"HSE06": -2.3, "HISS": -2.47, "TASK": -2.48, "r²SCAN": -2.32}}, "charge_states": [{"charge": "+2", "formation_energy_eV": {"HSE06": 0.14, "HISS": -0.18, "r²SCAN": 1.02}, "in_HSE06": {"net_spin_moment_mu_B": 0, "atoms": [{"atom": "Si215", "bonds_angstrom": {"O274": 1.584, "O272": 1.622, "O241": 1.814, "Si200": 2.375}, "bond_angles_degrees": [85.6, 107.1, 107.1, 108.1, 121.8, 122.6], "iao_charge": 1.3, "iao_charge_in_the_clean_stack": 1.65}, {"atom": "Si29", "bonds_angstrom": {"O251": 1.813, "C44": 1.833, "C15": 1.864, "C12": 1.873}, "bond_angles_degrees": [104.3, 108.4, 109.0, 109.7, 110.1, 115.0], "iao_charge": 1.2, "iao_charge_in_the_clean_stack": 1.05}, {"atom": "Si24", "bonds_angstrom": {"C13": 1.844, "C39": 1.853, "C1": 1.86, "O251": 1.872}, "bond_angles_degrees": [100.6, 108.8, 110.5, 110.9, 111.7, 113.9], "iao_charge": 1.22, "iao_charge_in_the_clean_stack": 1.07}, {"atom": "Si22", "bonds_angstrom": {"C37": 1.843, "O251": 1.857, "C5": 1.861, "C9": 1.863}, "bond_angles_degrees": [101.6, 109.0, 110.5, 111.2, 111.4, 113.0], "iao_charge": 1.22, "iao_charge_in_the_clean_stack": 1.06}, {"atom": "Si200", "bonds_angstrom": {"O258": 1.6, "O237": 1.614, "O252": 1.623, "Si215": 2.375}, "bond_angles_degrees": [98.3, 100.6, 103.7, 107.5, 117.0, 127.5], "iao_charge": 1.46, "iao_charge_in_the_clean_stack": 1.84}, {"atom": "O251", "bonds_angstrom": {"Si29": 1.813, "Si22": 1.857, "Si24": 1.872}, "bond_angles_degrees": [113.8, 115.3, 116.2], "iao_charge": -0.78, "iao_charge_in_the_clean_stack": -0.93}], "distances_across_the_defect_angstrom": {"Si29–Si22": 3.07, "Si29–Si24": 3.11, "Si24–Si22": 3.17, "Si215–Si22": 4.14, "Si215–Si29": 4.21, "Si215–Si24": 4.32}, "new_bonds_angstrom": {"Si22–O251": 1.86, "Si24–O251": 1.87, "Si29–O251": 1.81, "Si200–Si215": 2.38, "Si215–O241": 1.81}, "broken_bonds_angstrom": {"Si200–O251": 4.44, "Si215–O251": 3.41}, "largest_move_of_a_host_atom_angstrom": {"within 5 Å": 3.14, "beyond": 0.18}, "localised_orbitals": [{"eV": 2.91, "spin": "both", "filling": 0.0, "share_on_the_near_atoms": 0.42, "largest_shares": {"Si22": 0.07, "Si24": 0.06, "Si29": 0.06, "O251": 0.05}}], "included_correction_for_periodic_images_eV": 0.53, "near_atoms_angstrom": {"O251": [0.03, 0.01, 0.32], "Si29": [-0.42, -1.69, 0.75], "Si22": [-1.29, 1.25, 0.71], "Si24": [1.79, 0.5, 0.74], "O274": [-0.31, 1.43, -2.38], "C12": [-2.05, -2.15, -0.05], "C15": [0.92, -2.83, 0.14], "C5": [-2.94, 0.73, 0.04], "C9": [-0.84, 2.92, 0.0], "C13": [2.09, 2.2, 0.09], "O222": [1.23, -2.54, -1.25], "Si215": [-0.18, 0.01, -3.09], "C37": [-1.28, 1.23, 2.55], "C44": [-0.43, -1.71, 2.58], "O272": [-1.46, -0.87, -2.63], "C39": [1.71, 0.5, 2.59], "C1": [3.07, -0.7, 0.13], "H184": [-2.93, 0.74, -1.06], "Si200": [1.94, -0.95, -3.57], "O258": [3.32, -0.71, -2.8], "O237": [1.46, -2.48, -3.76], "O241": [-0.3, 0.3, -4.87], "O252": [2.21, -0.34, -5.05]}}, "change of HSE06's formation energy in a cell of twice the area, eV": 0.1, "higher_forms_without_the_electronic_search": {"r²SCAN": [{"eV_higher": 0.95, "net_spin_moment_mu_B": 0, "new_bonds_angstrom": {"Si215–O241": 1.76}}, {"eV_higher": 2.15, "net_spin_moment_mu_B": 0}]}}, {"charge": "+1", "formation_energy_eV": {"HSE06": 2.91, "HISS": 2.94, "r²SCAN": 3.33}, "in_HSE06": {"net_spin_moment_mu_B": 1, "atoms": [{"atom": "Si215", "bonds_angstrom": {"O274": 1.593, "O272": 1.632, "O251": 1.807, "Si200": 2.419}, "bond_angles_degrees": [103.9, 104.6, 105.8, 112.2, 114.5, 114.8], "iao_charge": 1.27, "iao_charge_in_the_clean_stack": 1.65}, {"atom": "Si29", "bonds_angstrom": {"C44": 1.85, "C12": 1.861, "C15": 1.861, "O251": 1.882}, "bond_angles_degrees": [92.0, 109.3, 110.9, 112.3, 112.4, 118.6], "iao_charge": 1.15, "iao_charge_in_the_clean_stack": 1.05}, {"atom": "Si24", "bonds_angstrom": {"O251": 1.839, "C1": 1.842, "C13": 1.847, "C39": 1.891}, "bond_angles_degrees": [99.2, 107.3, 109.9, 110.3, 114.0, 116.3], "iao_charge": 1.19, "iao_charge_in_the_clean_stack": 1.07}, {"atom": "Si22", "bonds_angstrom": {"C37": 1.848, "C5": 1.857, "C9": 1.871}, "bond_angles_degrees": [113.1, 114.6, 115.2], "iao_charge": 0.78, "iao_charge_in_the_clean_stack": 1.06}, {"atom": "Si200", "bonds_angstrom": {"O252": 1.609, "O258": 1.618, "O237": 1.627, "Si215": 2.419}, "bond_angles_degrees": [98.3, 100.4, 107.9, 114.3, 116.2, 120.1], "iao_charge": 1.46, "iao_charge_in_the_clean_stack": 1.84}, {"atom": "O251", "bonds_angstrom": {"Si215": 1.807, "Si24": 1.839, "Si29": 1.882}, "bond_angles_degrees": [114.0, 120.7, 122.4], "iao_charge": -0.79, "iao_charge_in_the_clean_stack": -0.93}], "distances_across_the_defect_angstrom": {"Si29–Si24": 3.12, "Si215–Si24": 3.2, "Si215–Si29": 3.21, "Si29–Si22": 3.29, "Si24–Si22": 3.42, "Si215–Si22": 3.52}, "new_bonds_angstrom": {"Si24–O251": 1.84, "Si29–O251": 1.88, "Si200–Si215": 2.42}, "broken_bonds_angstrom": {"Si200–O251": 3.57}, "largest_move_of_a_host_atom_angstrom": {"within 5 Å": 2.48, "beyond": 0.27}, "hirshfeld_spins": {"Si22": 0.4, "O251": 0.09}, "hyperfine_couplings_MHz": [{"atom": "Si22", "isotope": "Si-29", "isotropic": -344.0, "principal_values": [-475.7, -278.7, -277.6]}, {"atom": "O251", "isotope": "O-17", "isotropic": -159.8, "principal_values": [-182.7, -148.6, -148.1]}, {"atom": "C37", "isotope": "C-13", "isotropic": 12.8, "principal_values": [8.0, 8.0, 22.4]}, {"atom": "C5", "isotope": "C-13", "isotropic": 6.7, "principal_values": [2.6, 2.9, 14.6]}], "localised_orbitals": [{"eV": 1.16, "spin": "up", "filling": 1.0, "share_on_the_near_atoms": 0.74, "largest_shares": {"Si22": 0.35, "O251": 0.1, "C37": 0.07, "C5": 0.05}}, {"eV": 2.68, "spin": "down", "filling": 0.0, "share_on_the_near_atoms": 0.62, "largest_shares": {"Si22": 0.23, "O251": 0.08, "Si29": 0.07, "C37": 0.04}}], "included_correction_for_periodic_images_eV": 0.12, "near_atoms_angstrom": {"O251": [0.4, -0.32, -0.24], "Si29": [-0.39, -1.74, 0.69], "Si24": [1.84, 0.44, 0.62], "Si215": [0.12, -0.11, -2.02], "Si22": [-1.46, 1.36, 0.76], "O274": [-0.23, 1.44, -2.19], "O272": [-1.28, -0.91, -2.29], "C12": [-2.06, -2.19, 0.01], "C13": [2.07, 2.19, 0.06], "C39": [1.67, 0.48, 2.5], "C44": [-0.43, -1.68, 2.54], "C15": [0.94, -2.93, 0.14], "C9": [-0.9, 2.99, 0.03], "C5": [-3.06, 0.75, 0.04], "O222": [1.24, -2.64, -1.24], "C37": [-1.34, 1.27, 2.6], "C1": [3.14, -0.76, 0.13], "H184": [-2.99, 0.75, -1.06], "Si200": [1.92, -0.89, -3.43], "O258": [3.4, -0.88, -2.78], "O237": [1.33, -2.38, -3.75], "O252": [2.21, -0.17, -4.84]}}, "change of HSE06's formation energy in a cell of twice the area, eV": -0.03, "higher_forms_without_the_electronic_search": {"HSE06": [{"eV_higher": 0.09, "net_spin_moment_mu_B": 1, "new_bonds_angstrom": {"Si215–O241": 1.77}}], "r²SCAN": [{"eV_higher": 0.08, "net_spin_moment_mu_B": 1, "new_bonds_angstrom": {"Si215–O241": 1.77}}, {"eV_higher": 0.42, "net_spin_moment_mu_B": 1}, {"eV_higher": 0.54, "net_spin_moment_mu_B": 1}]}}, {"charge": "0", "formation_energy_eV": {"HSE06": 2.07, "HISS": 2.35, "r²SCAN": 2.02}, "in_HSE06": {"net_spin_moment_mu_B": 0, "atoms": [{"atom": "Si215", "bonds_angstrom": {"O274": 1.609, "O222": 1.632, "O272": 1.664, "Si200": 2.356}, "bond_angles_degrees": [86.6, 96.7, 108.4, 115.1, 115.4, 129.7], "iao_charge": 1.31, "iao_charge_in_the_clean_stack": 1.65}, {"atom": "Si29", "bonds_angstrom": {"O222": 1.774, "C12": 1.899, "C15": 1.912, "O251": 1.99, "C44": 2.042}, "iao_charge": 1.23, "iao_charge_in_the_clean_stack": 1.05}, {"atom": "Si24", "bonds_angstrom": {"O251": 1.749, "C13": 1.831, "C39": 1.856, "C1": 1.885}, "bond_angles_degrees": [96.1, 107.7, 110.3, 110.5, 111.6, 119.8], "iao_charge": 1.24, "iao_charge_in_the_clean_stack": 1.07}, {"atom": "Si22", "bonds_angstrom": {"O251": 1.72, "C37": 1.838, "C9": 1.853, "C5": 1.874}, "bond_angles_degrees": [97.6, 108.5, 108.7, 110.8, 114.5, 116.6], "iao_charge": 1.25, "iao_charge_in_the_clean_stack": 1.06}, {"atom": "C15", "bonds_angstrom": {"Si28": 1.857, "Si30": 1.878, "Si29": 1.912, "Si201": 1.92}, "bond_angles_degrees": [103.7, 105.8, 107.1, 111.8, 112.2, 116.0], "iao_charge": -1.08, "iao_charge_in_the_clean_stack": -0.58}, {"atom": "O222", "bonds_angstrom": {"Si215": 1.632, "Si29": 1.774}, "bond_angles_degrees": [145.8], "iao_charge": -0.94, "iao_charge_in_the_clean_stack": -0.68}, {"atom": "Si200", "bonds_angstrom": {"O237": 1.619, "O252": 1.632, "O258": 1.637, "Si215": 2.356}, "bond_angles_degrees": [97.2, 100.9, 105.2, 114.4, 118.9, 121.0], "iao_charge": 1.41, "iao_charge_in_the_clean_stack": 1.84}, {"atom": "O251", "bonds_angstrom": {"Si22": 1.72, "Si24": 1.749, "Si29": 1.99}, "bond_angles_degrees": [111.4, 117.8, 129.4], "iao_charge": -0.82, "iao_charge_in_the_clean_stack": -0.93}], "distances_across_the_defect_angstrom": {"Si29–Si24": 3.09, "Si24–Si22": 3.14, "Si29–Si22": 3.18, "Si215–Si29": 3.26, "Si215–Si22": 3.77, "Si215–Si24": 3.9}, "new_bonds_angstrom": {"C15–Si201": 1.92, "Si22–O251": 1.72, "Si24–O251": 1.75, "Si29–O222": 1.77, "Si29–O251": 1.99, "Si200–Si215": 2.36, "Si215–O222": 1.63}, "broken_bonds_angstrom": {"C15–O222": 2.4, "Si200–O251": 4.51, "Si201–O222": 2.33, "Si215–O251": 3.1}, "largest_move_of_a_host_atom_angstrom": {"within 5 Å": 3.36, "beyond": 0.43}, "included_correction_for_periodic_images_eV": 0.0, "near_atoms_angstrom": {"O251": [0.05, 0.23, 0.55], "O222": [0.18, -1.14, -1.21], "Si29": [-0.33, -1.71, 0.39], "Si22": [-1.28, 1.3, 0.78], "Si24": [1.76, 0.54, 0.77], "Si215": [-0.21, -0.22, -2.5], "O274": [-0.35, 1.35, -2.2], "C44": [-0.41, -1.71, 2.43], "C5": [-2.93, 0.74, 0.08], "C12": [-2.12, -2.17, -0.07], "C13": [2.12, 2.21, 0.13], "C9": [-0.86, 2.95, 0.05], "C1": [3.02, -0.7, 0.11], "H184": [-2.9, 0.77, -1.02], "C39": [1.73, 0.51, 2.63], "C37": [-1.31, 1.26, 2.62], "C15": [0.93, -3.09, -0.03], "O272": [-1.74, -0.85, -2.74], "Si30": [2.58, -2.49, 0.63], "Si201": [0.79, -3.27, -1.93], "Si200": [1.85, -0.9, -3.42], "O237": [1.78, -2.45, -2.96], "O258": [3.26, -0.33, -2.83], "Si28": [0.45, -4.72, 0.71], "O252": [2.02, -0.56, -5.01]}}, "change of HSE06's formation energy in a cell of twice the area, eV": -0.11, "higher_forms_without_the_electronic_search": {"r²SCAN": [{"eV_higher": 2.45, "net_spin_moment_mu_B": 0, "new_bonds_angstrom": {"Si24–O251": 1.67, "Si200–Si215": 2.37}, "broken_bonds_angstrom": {"Si200–O251": 3.22}}, {"eV_higher": 2.49, "net_spin_moment_mu_B": 0, "new_bonds_angstrom": {"Si22–Si215": 2.49}}, {"eV_higher": 2.77, "net_spin_moment_mu_B": 0, "new_bonds_angstrom": {"Si24–Si215": 2.52}}, {"eV_higher": 3.34, "net_spin_moment_mu_B": 0, "new_bonds_angstrom": {"Si24–Si29": 2.56, "Si215–O241": 1.79}}, {"eV_higher": 4.05, "net_spin_moment_mu_B": 0, "new_bonds_angstrom": {"C13–Si22": 1.92, "C13–Si215": 1.83, "Si24–Si29": 2.41}, "broken_bonds_angstrom": {"C13–Si17": 4.02, "C13–Si25": 2.96}}]}}, {"charge": "−1", "formation_energy_eV": {"HSE06": 7.4, "HISS": 8.25, "r²SCAN": 6.97}, "in_HSE06": {"net_spin_moment_mu_B": 1, "atoms": [{"atom": "Si215", "bonds_angstrom": {"O274": 1.611, "O251": 1.638, "O272": 1.673, "Si29": 2.448}, "bond_angles_degrees": [96.6, 100.5, 104.0, 115.9, 118.3, 120.3], "iao_charge": 1.25, "iao_charge_in_the_clean_stack": 1.65}, {"atom": "Si29", "bonds_angstrom": {"C15": 1.959, "C12": 1.982, "C44": 2.106, "Si215": 2.448}, "bond_angles_degrees": [90.2, 94.1, 97.9, 100.4, 104.9, 161.1], "iao_charge": 0.58, "iao_charge_in_the_clean_stack": 1.05}, {"atom": "Si24", "bonds_angstrom": {"C13": 1.893, "C39": 1.908, "C1": 1.917}, "bond_angles_degrees": [106.0, 109.8, 109.8], "iao_charge": 0.68, "iao_charge_in_the_clean_stack": 1.07}, {"atom": "Si22", "bonds_angstrom": {"C37": 1.878, "C5": 1.903, "C9": 1.933}, "bond_angles_degrees": [106.6, 107.3, 110.5], "iao_charge": 0.69, "iao_charge_in_the_clean_stack": 1.06}], "distances_across_the_defect_angstrom": {"Si215–Si29": 2.45, "Si29–Si22": 2.79, "Si29–Si24": 2.79, "Si24–Si22": 3.11, "Si215–Si22": 3.15, "Si215–Si24": 3.33}, "new_bonds_angstrom": {"Si29–Si215": 2.45}, "largest_move_of_a_host_atom_angstrom": {"within 5 Å": 0.52, "beyond": 0.32}, "hirshfeld_spins": {"Si24": 0.23, "Si22": 0.18, "Si29": 0.12, "C1": 0.05}, "hyperfine_couplings_MHz": [{"atom": "Si24", "isotope": "Si-29", "isotropic": -378.8, "principal_values": [-445.2, -347.5, -343.5]}, {"atom": "Si22", "isotope": "Si-29", "isotropic": -268.8, "principal_values": [-320.9, -244.2, -241.3]}, {"atom": "C1", "isotope": "C-13", "isotropic": 49.5, "principal_values": [44.4, 44.7, 59.5]}, {"atom": "C5", "isotope": "C-13", "isotropic": 31.9, "principal_values": [26.6, 26.8, 42.3]}], "localised_orbitals": [{"eV": 1.43, "spin": "up", "filling": 1.0, "share_on_the_near_atoms": 0.81, "largest_shares": {"Si215": 0.18, "Si24": 0.11, "Si29": 0.11, "Si22": 0.09}}, {"eV": 1.66, "spin": "down", "filling": 1.0, "share_on_the_near_atoms": 0.82, "largest_shares": {"Si215": 0.17, "Si22": 0.12, "Si29": 0.11, "Si24": 0.1}}, {"eV": 2.19, "spin": "up", "filling": 1.0, "share_on_the_near_atoms": 0.79, "largest_shares": {"Si24": 0.2, "Si22": 0.18, "Si29": 0.1, "C1": 0.06}}, {"eV": 3.48, "spin": "down", "filling": 0.0, "share_on_the_near_atoms": 0.73, "largest_shares": {"Si24": 0.2, "Si22": 0.15, "Si29": 0.1, "C1": 0.05}}], "included_correction_for_periodic_images_eV": 0.09, "near_atoms_angstrom": {"Si29": [-0.36, -1.39, 0.39], "Si215": [-0.3, -0.34, -1.82], "Si24": [1.72, 0.45, 0.71], "Si22": [-1.3, 1.2, 0.74], "O274": [-0.54, 1.26, -1.91], "O251": [1.07, -0.37, -2.72], "C15": [0.93, -2.85, 0.11], "C44": [-0.42, -1.64, 2.48], "C13": [2.06, 2.21, 0.11], "C12": [-2.12, -2.19, -0.03], "C9": [-0.9, 2.98, 0.1], "C5": [-3.03, 0.76, 0.08], "C39": [1.72, 0.53, 2.62], "C37": [-1.32, 1.28, 2.62], "O272": [-1.68, -0.9, -2.57], "C1": [3.12, -0.72, 0.11], "H184": [-2.98, 0.75, -1.02], "O222": [1.43, -2.84, -1.25]}}, "change of HSE06's formation energy in a cell of twice the area, eV": 0.03, "higher_forms_without_the_electronic_search": {"r²SCAN": [{"eV_higher": 0.19, "net_spin_moment_mu_B": 1, "new_bonds_angstrom": {"Si22–Si215": 2.42}}, {"eV_higher": 0.35, "net_spin_moment_mu_B": 1, "new_bonds_angstrom": {"Si24–Si215": 2.45}}]}}, {"charge": "−2", "formation_energy_eV": {"HSE06": 10.44, "HISS": 11.68, "r²SCAN": 9.61}, "in_HSE06": {"net_spin_moment_mu_B": 0, "atoms": [{"atom": "Si215", "bonds_angstrom": {"O274": 1.616, "O251": 1.652, "O272": 1.678, "Si29": 2.4}, "bond_angles_degrees": [94.9, 100.2, 106.1, 114.8, 119.2, 120.3], "iao_charge": 1.23, "iao_charge_in_the_clean_stack": 1.65}, {"atom": "Si29", "bonds_angstrom": {"C15": 2.038, "C12": 2.145, "C44": 2.208, "Si215": 2.4, "Si24": 2.492, "Si22": 2.563}, "iao_charge": 0.46, "iao_charge_in_the_clean_stack": 1.05}, {"atom": "Si24", "bonds_angstrom": {"C1": 1.908, "C13": 1.93, "C39": 1.944, "Si29": 2.492}, "bond_angles_degrees": [100.8, 102.0, 102.6, 108.8, 110.4, 131.2], "iao_charge": 0.61, "iao_charge_in_the_clean_stack": 1.07}, {"atom": "Si22", "bonds_angstrom": {"C5": 1.89, "C37": 1.907, "C9": 1.977, "Si29": 2.563}, "bond_angles_degrees": [100.9, 101.5, 103.8, 105.3, 111.7, 133.1], "iao_charge": 0.61, "iao_charge_in_the_clean_stack": 1.06}], "distances_across_the_defect_angstrom": {"Si215–Si29": 2.4, "Si29–Si24": 2.49, "Si29–Si22": 2.56, "Si215–Si22": 3.1, "Si24–Si22": 3.17, "Si215–Si24": 3.28}, "new_bonds_angstrom": {"Si22–Si29": 2.56, "Si24–Si29": 2.49, "Si29–Si215": 2.4}, "largest_move_of_a_host_atom_angstrom": {"within 5 Å": 0.64, "beyond": 0.22}, "localised_orbitals": [{"eV": 2.08, "spin": "both", "filling": 1.0, "share_on_the_near_atoms": 0.81, "largest_shares": {"Si215": 0.19, "Si29": 0.12, "C44": 0.12, "Si24": 0.07}}, {"eV": 2.7, "spin": "both", "filling": 1.0, "share_on_the_near_atoms": 0.79, "largest_shares": {"Si24": 0.17, "Si22": 0.16, "Si29": 0.12, "C12": 0.07}}], "included_correction_for_periodic_images_eV": 0.39, "near_atoms_angstrom": {"Si29": [-0.25, -1.17, 0.38], "Si215": [-0.28, -0.26, -1.84], "Si24": [1.71, 0.34, 0.7], "Si22": [-1.36, 1.11, 0.72], "O274": [-0.54, 1.32, -2.07], "C13": [2.03, 2.15, 0.12], "C15": [0.92, -2.82, 0.12], "O251": [1.1, -0.32, -2.75], "C12": [-2.1, -2.17, -0.03], "C44": [-0.41, -1.64, 2.53], "C9": [-0.92, 2.94, 0.09], "O272": [-1.64, -0.9, -2.58], "C39": [1.73, 0.52, 2.63], "C5": [-3.1, 0.77, 0.07], "C37": [-1.33, 1.27, 2.62], "C1": [3.17, -0.75, 0.12], "H184": [-3.03, 0.75, -1.02], "O222": [1.45, -2.79, -1.25]}}, "change of HSE06's formation energy in a cell of twice the area, eV": 0.0, "higher_forms_without_the_electronic_search": {"r²SCAN": [{"eV_higher": 0.37, "net_spin_moment_mu_B": 0, "new_bonds_angstrom": {"Si22–Si24": 2.58, "Si22–Si29": 2.42, "Si22–Si215": 2.36}}, {"eV_higher": 0.53, "net_spin_moment_mu_B": 0, "new_bonds_angstrom": {"Si22–Si24": 2.61, "Si24–Si29": 2.45, "Si24–Si215": 2.36}, "broken_bonds_angstrom": {"Si24–C39": 2.35}}, {"eV_higher": 0.68, "net_spin_moment_mu_B": 0, "new_bonds_angstrom": {"C15–C44": 1.71, "Si22–Si29": 2.38, "Si24–Si29": 2.43, "Si29–Si215": 2.28, "Si30–O222": 1.79}, "broken_bonds_angstrom": {"C12–Si29": 2.33, "C15–O222": 2.53, "Si29–C44": 2.63}}]}}], "to_add_to_HSE06's_formation_energies_eV": {"with C from 4H-SiC that is in equilibrium with the element Si": -0.55}, "charges_tried_and_not_held": {"r²SCAN": {"+4": "a hole lay in the stack's own filled states, wholly or in part", "+3": "a hole lay in the stack's own filled states, wholly or in part", "−3": "an electron lay in the stack's own empty states, wholly or in part", "−4": "an electron lay in the stack's own empty states, wholly or in part"}}, "agreement_of_the_functionals": {"formation_energies_of_one_sign": "4 of 5"}, "run_times": ["r²SCAN relaxation in our DFT code, 57 runs (279 to 280 atoms): 40 to 965 s each on 16 vCPUs (AMD EPYC, AMD EPYC 9755, Intel Xeon).", "search of the defect's forms with the learned potential PET-MAD, 2 runs (279 atoms): 558 to 688 s each on 16 vCPUs (AMD EPYC).", "r²SCAN single point with a search for lower states in our DFT code, 8 runs (279 to 280 atoms): 90 to 313 s each on 16 vCPUs (AMD EPYC, AMD EPYC 9755, Intel Xeon, Intel Xeon 6975P-C).", "r²SCAN rough single points on the proposed forms in our DFT code, 7 runs (279 atoms): 75 to 369 s each on 16 vCPUs (AMD EPYC, Intel Xeon).", "relaxations with a learned potential, and not DFT, 10 runs (279 atoms): 7 to 16 s each on one shared H100.", "HSE06 relaxation in our DFT code, 8 runs (279 to 280 atoms): 263 to 2,088 s each on 16 vCPUs (AMD EPYC, Intel Xeon, Intel Xeon Platinum 8488C).", "HSE06 single point with a search for lower states in our DFT code (280 atoms): 31 s on one H200.", "HSE06 single point with a search for lower states in our DFT code, 5 runs (279 atoms): 775 to 1,823 s each on 32 vCPUs (Intel Xeon).", "HSE06 relaxation in our DFT code, 6 runs (279 to 559 atoms): 21 to 89 s each on one H100.", "HSE06 single point with a search for lower states in our DFT code, 7 runs (279 atoms): 30 to 129 s each on one H100.", "r²SCAN single point with a search for lower states in our DFT code (279 atoms): 12 s on one H100.", "HISS single point with a search for lower states in our DFT code, 5 runs (279 atoms): 44 to 54 s each on one H100.", "HISS single point with a search for lower states in our DFT code (280 atoms): 70 s on one H200.", "TASK single point with a search for lower states in our DFT code, 5 runs (279 atoms): 11 to 17 s each on one H100.", "TASK single point with a search for lower states in our DFT code (280 atoms): 89 s on 16 vCPUs (AMD EPYC).", "r²SCAN relaxation in our DFT code (280 atoms): 11 s on one H100.", "HSE06 relaxation in our DFT code (560 atoms): 70 s on one H200."]}